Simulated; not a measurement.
{"formula": "Fe6IrPt", "space_group": "P4/mmm", "property": "relaxed structure and formation energy", "method": {"name": "r²SCAN", "program": "dft", "known_error": "On magnetic metals in our tests, it missed measured formation enthalpies by 0.08 eV per atom and volumes by 2% on average. Its competing phases and elements may have used any of our builds. Put on one zero, their energies agreed within 0.13 meV per atom in nine of ten, but about one magnetic run in fifty ended in another state."}, "notes": ["A learned potential took the relaxation's first steps, and DFT finished it. No distortion of lower symmetry was looked for, except any that an order of spins or orbitals brings, so the crystal may be unstable against one.", "The values with spin–orbit coupling rest on a further run, with no atom moved and the spins started along c. All the others leave it out.", "The hull is built from a list of measured and predicted phases of these elements, in the same method. Most of those were relaxed by a learned potential and then loosely by DFT, which in a few left the potential's cell as it was.", "In our tests the cohesive energies of 22 transition metals missed by 0.4 eV per atom on average, and a compound carries its elements' errors in proportion.", "The states at the Fermi level are averaged over about 0.1 eV.", "A label such as Fe1 counts that element's sites, in the structure's order.", "The formation energy is relative to ferromagnetic bcc Fe, fcc Ir and fcc Pt.", "Our list of phases has no other structure of this formula, so none was compared.", "r²SCAN puts the magnetic metals Cr, Fe and Co too low in energy beside many of their compounds, so one that has been made can seem unstable, most of all where that element is among its competing phases. In our tests, the formation energies of CoSb, Co₂P, Zr₂Co, HfCo₂, FeGe, FeSi and Cr₃Si lay about 0.1 to 0.2 eV per atom above measured ones, but those of Pt's alloys with Cr or Fe (CrPt₃, FePt, FePt₃ and Fe₃Pt) lay about as far below.", "The magnetic orders were compared without spin–orbit coupling, which is strong on Ir, and can change which is lowest.", "r²SCAN can give a metal moments that are too large, or that the real one lacks, and can choose the wrong order."], "structure": {"cell": {"a": 5.902, "c": 2.958}, "sites": [["Fe", "2e", 0, 0.5, 0.5], ["Fe", "4j", 0.2481, 0.2481, 0], ["Ir", "1b", 0, 0, 0.5], ["Pt", "1d", 0.5, 0.5, 0.5]], "relaxed_in": "r²SCAN", "before_relaxation": {"source": "a calculated one from the Alexandria database", "space_group": "P4/mmm", "cell": {"a": 5.902, "c": 2.985}, "sites": [["Fe", "2e", 0, 0.5, 0.5], ["Fe", "4j", 0.2479, 0.2479, 0], ["Ir", "1b", 0, 0, 0.5], ["Pt", "1d", 0.5, 0.5, 0.5]]}}, "values": {"formation_energy_eV_per_atom": -0.166, "energy_above_hull_meV_per_atom": 19, "cohesive_energy_eV_per_atom": 5.27, "band_gap_eV": 0.0, "states_at_fermi_level_per_eV_per_atom": 0.52, "unenhanced_sommerfeld_coefficient_mJ_per_K2_per_mol_of_atoms": 1.23, "density_g_per_cm3": 11.64, "volume_Å3_per_atom": 12.88, "magnetic_order": "ferromagnetic", "kind_of_order_is_decided_in_this_method": true, "net_moment_μB_per_formula_unit": 18.96, "formation_energy_with_spin_orbit_eV_per_atom": -0.164, "band_gap_with_spin_orbit_eV": 0.0, "states_at_fermi_level_with_spin_orbit_per_eV_per_atom": 0.53, "dimensions_of_bonding": 3, "is_polar": false, "nearest_neighbours_Å": {"Fe–Ir": 2.54, "Fe–Fe": 2.56, "Fe–Pt": 2.57}, "neighbours": {"Fe1": "10 Fe (8 at 2.56 and 2 at 2.96 Å), 2 Ir at 2.95 Å and 2 Pt at 2.95 Å", "Fe2": "2 Ir at 2.54 Å, 10 Fe (4 at 2.56 and 6 at 2.93 to 2.97 Å) and 2 Pt at 2.57 Å", "Ir": "12 Fe (8 at 2.54 and 4 at 2.95 Å) and 2 Ir at 2.96 Å", "Pt": "12 Fe (8 at 2.57 and 4 at 2.95 Å) and 2 Pt at 2.96 Å"}, "lowest_mixture_of_other_formulas": [{"formula": "Fe3Ir", "space_group": "P4/mmm", "share_of_atoms": 0.5, "formation_energy_eV_per_atom": -0.164, "structure_is_by_analogy": true}, {"formula": "Fe3Pt", "space_group": "Pm-3n", "share_of_atoms": 0.5, "formation_energy_eV_per_atom": -0.207, "structure_is_from": "Alexandria"}], "energy_above_that_mixture_meV_per_atom": 19}, "notes_on_the_results": {"notes": ["The Fe₃Pt in the mixture lies 52 meV per atom below a measured form, which is in space group Pm-3m (COD 1523353)."]}, "run_times": {"relaxation_and_ground_state": ["The learned potential PET-OMat, first guess at the structure, which DFT may not use (8 atoms): 10 s on 4 vCPUs (AMD EPYC).", "r²SCAN single point, 15 runs: from 8 s (8 atoms, 80 k-points, spin-polarised) to 46 s (16 atoms, 144 k-points, spin-polarised, light settings) on 4 vCPUs (AMD EPYC), summing to 5.3 min.", "r²SCAN single point, 6 runs (16 atoms, spin-polarised): from 10 s (150 k-points, light settings) to 31 s (192 k-points, light settings) on 16 vCPUs (AMD EPYC), summing to 2.2 min.", "r²SCAN relaxation, 6 runs (spin-polarised): from 14 s (8 atoms, 400 k-points, 7 steps) to 55 s (16 atoms, 450 k-points, 6 steps) on 16 vCPUs (AMD EPYC), summing to 3.9 min.", "r²SCAN single point (8 atoms, 300 k-points, spin-polarised, light settings): 27 s on 4 vCPUs (AMD EPYC).", "r²SCAN single point with band energies (8 atoms, 792 k-points, bands at 213 k-points, spin-polarised): 19 s on 16 vCPUs (AMD EPYC).", "r²SCAN single point with density of states (8 atoms, 250 k-points, 2,000-point k-mesh for the density of states, spin-polarised): 12 s on 16 vCPUs (AMD EPYC).", "r²SCAN+SOC single point with density of states (8 atoms, 250 k-points, 2,000-point k-mesh for the density of states): 27 s on 16 vCPUs (AMD EPYC).", "Together these used 2.3 vCPU-hours."]}}